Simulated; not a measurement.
{"formula": "Mg2SnO4", "space_group": "Imma", "property": "point defect", "of": {"defect": "Sn on Mg's site", "site": ["Mg", "4c", 0.25, 0.25, 0.25]}, "method": {"name": "r²SCAN supercell at one k-point, searched from several starting structures in PBEsol, relaxed in VASP, given its energies by single points in our DFT code, corrected for its size, and set against HSE06's band edges", "program": "VASP 6.6.1 for the supercells' structures, with our DFT code for their energies, our DFT code for the band edges and the permittivity, and pydefect 0.10.1 for the correction", "known_error": "This sort of defect wasn't checked systematically, but donors' levels deeper than 0.1 eV were 0.4 eV from measured ones on average, and anion vacancies' 0.6 eV; formation energies were 0.5 eV off for Schottky and Frenkel pairs, nearly all in halides, and a like calculation of neutral oxygen vacancies was 0.8 eV off. All those tests but the oxygen vacancies' had VASP's energies for the supercells, and not our DFT code's. The cells weren't relaxed again in our DFT code, which would usually change the energies only slightly."}, "notes": ["Charges from +2 to 0 were calculated, in a supercell of 84 atoms whose images lie 10.5 Å apart. There, at one mean-value k-point, away from Γ, VASP relaxed eleven defect structures with PBEsol, and then, with r²SCAN, the best at each charge that the defect held. A relaxation stops, often at its first step in the second functional, once it is predicted to gain under 4 meV more in the first or 8 meV in the second, and that gain is counted. One that runs out of steps may have up to 50 meV left. The size correction (after Kumagai and Oba) uses a static permittivity of 7.5 to 8.8 by axis. Of two sites it is on the one that is lowest at a charge of +2, by 0.54 eV in PBEsol. Its other charges were started only there, and on another site its levels may differ.", "The remaining notes are on the crystal's structure and ground state.", "The gap in r²SCAN is typically 20 to 30% too narrow, by our tests."], "caution": "Some of these results are doubtful; see the notes after them.", "values": {"host_band_gap_eV": 4.48, "stable_charges": [2, 1], "further_charges_may_be_stable": true, "transition_levels": [{"charges": "+2/+1", "above_valence_band_eV": null, "below_conduction_band_eV": null}], "formation_energy_with_fermi_level_at_valence_band_top_eV": {"+2": -5.47, "+1": null}, "formation_energy_with_fermi_level_in_mid_gap_eV": -0.99, "growth_for_these_energies": {"favours_the_defect": "most", "chemical_potentials_from_elements_at_0_K_eV": {"Sn": 0.0, "Mg": -3.15}, "in_equilibrium_with": ["elemental Sn", "solid SnO₂ from the Materials Project"]}, "opposite_growth": {"chemical_potentials_from_elements_at_0_K_eV": {"Sn": -3.42, "Mg": -4.85}, "in_equilibrium_with": ["O₂ gas at 1000 K and 1 bar", "solid MgO from the Materials Project"], "adds_to_formation_energy_eV": 1.71}, "unpaired_electrons": {"+2": 0, "+1": 1}}, "structure": {"cell": {"a": 6.046, "b": 6.216, "c": 8.596}, "sites": [["Mg", "4c", 0.25, 0.25, 0.25], ["Mg", "4e", 0, 0.25, 0.6371], ["Sn", "4a", 0, 0, 0], ["O", "8h", 0, 0.0181, 0.2357], ["O", "8i", 0.2334, 0.25, 0.0037]], "relaxed_in": "r²SCAN", "starting_structure": "a calculated one from the Materials Project"}, "ground_state": {"method": "r²SCAN", "program": "our DFT code", "energy_above_hull_meV_per_atom": 10, "magnetic_order": "none"}, "notes_on_the_results": {"notes": ["Aligned by the mean electrostatic potential, HSE06's valence-band top lies 0.81 eV below r²SCAN's, and its conduction-band bottom 0.20 eV above r²SCAN's, whose gap is 3.47 eV with the supercell's settings. These values leave out spin–orbit coupling, which hardly changes the ground state's gap. Unless it is said below, a deep level stays put while those edges move, so its depth changes by that edge's shift.", "The formation energies and levels are from single points in our DFT code with r²SCAN, at the same k-point, on the structures that VASP relaxed: the perfect cell's and the defect's at charges of +2, +1 and 0, and also as the trapped electron distorts it. The elements' energies are our DFT code's too, as the chemical potentials are. The structures, the spins, the orbitals that decide which states count, the band masses and the relaxation that follows a capture are VASP's. So are r²SCAN's own gap and band edges above.", "It isn't known whether the defect can turn negative.", "At a charge of +2, it has 6 O at 2.07 to 2.10 Å, where Mg had 6 O at 2.09 to 2.12 Å. At a charge of +1 the defect has the localised electron. 32% of its orbital is on one Sn, with 46% in all on six O nearby. The Sn's 6 bonds to O, of 2.07 to 2.10 Å, lengthen by 0.10 Å.", "The following capture's numbers are only for information, and aren't settled, since the energy of one of its two charges isn't. At a charge of +1 the defect can capture a hole from the valence-band top, which frees 3.66 eV. The atoms then move, by 1.2 amu^½ Å in mass-weighted distance, and give 1.08 eV to phonons, so the emission peaks at 2.58 eV. Of that relaxation, 0.36 eV is the correction for the cell's size, mostly for the ions' polarisation beyond it. The motion and its forces are only those within the cell. By the forces that set off that motion, the phonons' mean energy is 67 meV, and so the Huang–Rhys factor is 16. That makes the band 0.63 eV wide at half its height in the cold, and 0.68 eV at 300 K. The two states' parabolas cross 1.5 eV up, which is the classical barrier to capture without light. Any error in HSE06's gap passes into these energies.", "These further numbers aren't settled. A state at a charge of 0 isn't counted, since this method can't put a further, loosely held electron on the same footing as the trapped first one. If it is counted, then by r²SCAN's own states, at +2, +1 and 0, without the trapped one, (+1/0) lies 0.24 eV inside the conduction band. A carrier in a wide orbital is counted from its band edge there, and moves with it from r²SCAN to HSE06. The energy of so spread an electron depends on the cell. At its one k-point, the perfect crystal's lowest empty level lies 0.77 eV above the conduction-band bottom.", "At a charge of +1 the electron is loosely trapped. In our tests such ones came out up to 1.1 eV deeper than in HSE06, so that charge's energy and levels aren't settled. Whether a charge more negative than +1 is stable isn't known, since that turns on an energy that this method can't give.", "These numbers aren't settled, and are only for information. With the Fermi level at the valence-band top, the formation energy came out at −1.80 eV at a charge of +1 and 2.60 eV or less at 0. A bound isn't a run's energy, but that of the next charge with a weakly bound carrier added. A localised carrier's energy is from an orbital of the distorted cell without it, and moves with its band edge from r²SCAN to HSE06. Counted from the valence-band top, the runs put the level (+2/+1) at 3.66 eV.", "O₂ is taken as no richer than at 1000 K and 1 bar, and all else is at 0 K. With the Fermi level less than 2.73 eV above the valence-band top its energy is below zero, so it would form until it had pushed the Fermi level back.", "Only the nearest neighbours are listed, so longer bonds may be left out. HSE06 often makes so wide a gap too narrow, by a few tenths of an eV or, in the widest, by over 2 eV, so levels may lie further from one edge or both than is given, and one just inside the true gap may be missed. The edges' error also passes into the formation energies of charged states, and of those with a shallow or localised carrier.", "The remaining notes are on the crystal's structure and ground state.", "The crystal lies 10 meV per atom above another structure of this formula, one from Alexandria in space group P4_122."]}, "run_times": {"this_property": ["Our DFT code, r²SCAN single point (14 atoms, 4×4×4 k-mesh): 9 s on 4 vCPUs (AMD EPYC).", "Our DFT code, HSE06 single point with band energies (14 atoms, 3×3×3 k-mesh, bands at 1 k-point): 14 s on 16 vCPUs (AMD EPYC).", "Our DFT code, r²SCAN single point with band energies (14 atoms, 5×5×5 k-mesh, bands at 4 k-points): 11 s on 4 vCPUs (AMD EPYC).", "Our DFT code, r²SCAN DFPT Γ-point phonons, permittivity and Born charges with their ground state (14 atoms, 4×4×4 k-mesh, further k-points of its own for the field's response): 23 s on 16 vCPUs (AMD EPYC).", "pydefect, finite-size charge corrections, 15 runs: 3 to 6 s each on 4 vCPUs (AMD EPYC), summing to 62 s.", "Our DFT code, r²SCAN single point, 5 runs (84 atoms, 1 k-point): from 40 s to 1.8 min (spin-polarised, charged cell) on 4 vCPUs (Intel Xeon), summing to 4.7 min.", "Our DFT code, r²SCAN single point with band energies (14 atoms, 5×5×5 k-mesh, bands at 16 k-points): 18 s on 4 vCPUs (Intel Xeon).", "Its runs, timed or not, include those on the perfect crystal, and any on an element, but not those behind its hull of competing phases."]}}